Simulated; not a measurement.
{"material": "amorphous SiO₂/largely crystalline HfO₂ with an oxide layer of 75% Ta and 25% Al", "family": "dipole layers between amorphous silica and largely crystalline hafnia", "design": {"dopant": "Al", "codopant": "Ta", "share": 75}, "added_cations_1e14_per_cm2": {"Al": 1.81, "Ta": 5.44}, "method": "Learned potentials made this structure. NEP89 quenched the two films, and PET-MAD relaxed them, and then, with every mass set to 25 u, melted the middle of the stack at 5000 K, held it at 3200 K for 4.5 ps, cooled it to 1400 K in 9 ps and then to 100 K, and relaxed it. r²SCAN at 500 eV (PAW, Γ point, dipole correction) then relaxed it for up to 12 steps, towards 0.12 eV/Å. Atoms tagged 0 stayed where the potentials put them, and those tagged 2 moved as one body. The undoped stacks' and crystalline oxides' values were calculated beforehand in the DFT code, with the same PAW files. A threshold shift is the vacuum step of a blank, which is the same stack with a layer of HfO₂, less this stack's.", "check_against_measurements": "This method missed its check: for six elements, differences between mean shifts were 0.32 V off, where 0.25 was allowed and predicting no change gives 0.44. That supports a large change's direction, and not its size. The other quantities are unchecked. Measured with Al alone, in other stacks: +40 mV for each 10¹⁴/cm² (Suarez-Segovia et al., IEEE Electron Device Letters), and +0.12 V for 0.56 nm of its oxide (Zheng et al., IEEE Transactions on Electron Devices, 2022).", "limits": "There is no silicon channel, gate metal or fixed charge, and the layer was put at the interface by hand. The potentials have no explicit long-range electrostatics. PET-MAD's energies favour large dipoles more than r²SCAN's do, so it probably exaggerates differences between layers. The slab's free faces can set its gap. The melt's height is fixed by an assumed volume for each oxide, which the added thickness mostly repeats.", "note": "This is one small glass. Its step scatters from glass to glass by 0.6 to 1.2 V, depending on the layer, so only the mean of many is a prediction. A state's shares are as the DFT code divides it among the atoms, and another division would give other shares.", "zero_of_the_shifts": "The blank only adds HfO₂ to HfO₂, which should shift nothing, yet its vacuum step lies 0.26 ± 0.05 V from that of the stack with no layer, for an unknown cause. So the zero of these shifts is unsure by about that much, and those from the blank were mostly more negative than the measured ones.", "threshold_shift_of_all_cells_V": {"mean": 0.017, "standard_error": 0.079, "cells": 126, "mean_from_the_stack_with_no_layer": 0.278}, "r2SCAN": {"vacuum_step_hafnia_less_silica_eV": -1.829, "slab_gap_eV": 4.037, "highest_filled_state_shares": {"Si": 0.04, "O": 0.96, "Hf": 0.01, "Ta": 0.0, "Al": 0.0}, "lowest_empty_state_shares": {"Si": 0.02, "O": 0.37, "Hf": 0.08, "Ta": 0.52, "Al": 0.0}, "threshold_shift_V": 0.433, "largest_force_left_eV_per_angstrom": 0.091, "dopants": {"Al": {"effective_coordination_number": 3.95, "oxygen_bond_angstrom": 1.766, "share_of_its_oxygens_on_Si": 0.25, "share_of_its_oxygens_on_Hf": 0.62}, "Ta": {"effective_coordination_number": 4.93, "oxygen_bond_angstrom": 1.932, "share_of_its_oxygens_on_Si": 0.28, "share_of_its_oxygens_on_Hf": 0.66}}, "Si_O_Si_bridges": 41, "oxygens_on_one_Si": 14, "O_O_bonds": 0}, "structure_from_the_learned_potentials": {"cell_angstrom": [10.5, 10.5, 29.0], "elements": "Si O O Si O O O O O O O O O O Si O O O O Si O Si O Si O O O Si O O Si O Si Si O O O O O Si O O Si Si Si Si Si O O O O O O Si Si O O O Si Si Si Si O O O O O O Si Si O O O O Hf O O Hf Hf O O Hf O O O O O Hf Hf O O Hf Hf O O Hf O O O O O Hf O O O Hf Hf Hf O O Hf O O O Hf O O O O O O O O Hf O Hf Hf Hf Hf O O O O O O O O Hf Hf Hf Hf O O O Ta Ta O O O Al Ta O O O O Ta O O O O O O O O Ta O O O Ta Al", "tags": "10011111001101001000000010101101100110010001010000011001001111001111100122122122222111111222112121112121222112121222112211221121211122121222111111111111111111111111111111", "positions_angstrom": [[6.109, 5.822, 9.514], [6.033, 1.217, 6.113], [3.886, 8.082, 8.429], [3.764, 6.13, 11.419], [0.664, 2.013, 11.648], [2.087, 0.342, 13.634], [10.299, 0.575, 9.51], [7.235, 4.742, 9.759], [4.447, 2.524, 7.839], [1.002, 2.716, 5.076], [2.525, 2.757, 13.505], [7.216, 2.381, 10.967], [8.086, 0.843, 7.798], [1.343, 7.758, 9.464], [3.244, 1.565, 8.369], [6.092, 9.52, 7.645], [2.644, 5.701, 10.339], [9.304, 9.105, 7.847], [6.905, 5.936, 5.841], [1.547, 9.244, 5.68], [5.449, 5.414, 8.092], [9.769, 4.477, 8.308], [0.288, 3.91, 7.208], [2.596, 6.413, 5.803], [7.292, 3.348, 13.484], [10.462, 9.365, 5.4], [8.187, 9.537, 10.085], [6.982, 0.121, 6.815], [3.473, 5.411, 12.854], [5.132, 5.585, 10.78], [2.14, 1.703, 5.691], [8.261, 9.148, 14.845], [7.58, 8.143, 10.758], [4.805, 9.402, 8.616], [7.857, 9.764, 5.746], [9.092, 3.234, 9.104], [3.938, 7.73, 11.654], [8.753, 5.523, 7.618], [1.642, 5.239, 5.204], [0.873, 2.763, 13.083], [5.622, 3.816, 5.94], [9.032, 7.354, 5.784], [8.516, 5.862, 6.054], [6.734, 2.207, 12.507], [4.952, 2.414, 6.288], [1.085, 0.946, 10.475], [9.152, 8.893, 6.212], [4.192, 6.049, 5.783], [2.104, 0.169, 5.138], [2.278, 7.878, 5.098], [9.487, 4.816, 5.193], [2.416, 1.631, 9.782], [1.599, 10.062, 11.222], [5.515, 5.344, 6.456], [2.284, 7.912, 8.18], [5.06, 9.667, 10.185], [2.138, 6.531, 7.358], [2.01, 1.713, 7.327], [8.974, 10.325, 8.866], [1.298, 9.674, 12.777], [1.141, 6.318, 10.201], [8.136, 3.595, 10.373], [3.814, 0.082, 8.207], [1.738, 9.137, 7.283], [0.154, 5.334, 9.388], [5.127, 2.07, 12.716], [6.715, 7.339, 9.581], [4.453, 10.049, 12.755], [4.972, 8.981, 11.647], [0.465, 4.179, 5.618], [3.65, 2.209, 5.341], [6.506, 8.568, 11.936], [7.27, 10.142, 23.858], [2.022, 3.131, 23.875], [1.069, 0.101, 17.864], [2.023, 10.135, 23.863], [4.466, 6.628, 23.924], [2.912, 8.565, 19.839], [5.895, 3.131, 22.384], [9.71, 3.135, 23.921], [7.27, 3.138, 23.851], [0.65, 10.136, 22.391], [9.712, 6.638, 23.915], [0.817, 6.662, 15.725], [8.394, 7.01, 19.429], [1.645, 8.35, 13.578], [6.528, 8.191, 17.32], [9.638, 5.736, 12.529], [9.123, 5.114, 20.071], [2.022, 6.638, 23.874], [4.466, 3.126, 23.919], [0.652, 3.137, 22.4], [2.974, 6.335, 17.4], [9.284, 3.912, 15.85], [10.035, 4.886, 22.106], [6.732, 6.29, 18.421], [2.058, 8.383, 21.912], [0.19, 6.539, 20.356], [8.802, 0.875, 15.854], [4.797, 5.36, 18.132], [7.307, 8.385, 21.906], [8.118, 9.418, 16.846], [10.033, 8.387, 22.1], [3.338, 7.865, 15.95], [2.062, 4.888, 21.918], [8.565, 8.386, 23.488], [3.314, 1.378, 23.497], [7.299, 4.446, 15.128], [3.078, 10.036, 18.006], [7.308, 4.893, 21.902], [3.649, 1.449, 19.983], [4.465, 10.128, 23.922], [9.336, 7.673, 17.091], [9.711, 10.136, 23.914], [8.561, 1.386, 23.485], [7.305, 1.386, 21.9], [1.037, 9.53, 19.78], [3.147, 6.605, 20.389], [10.034, 1.389, 22.101], [4.779, 1.379, 22.1], [1.591, 7.513, 18.273], [8.833, 5.916, 14.429], [4.784, 4.882, 22.109], [3.314, 8.378, 23.497], [10.429, 3.457, 20.165], [10.215, 7.956, 19.01], [8.562, 4.886, 23.489], [4.621, 9.105, 16.975], [5.896, 10.132, 22.389], [1.885, 1.727, 19.143], [6.713, 2.943, 16.377], [4.179, 10.093, 20.374], [2.058, 1.391, 21.912], [4.782, 8.38, 22.106], [7.474, 0.82, 13.055], [7.272, 6.637, 23.868], [7.558, 4.58, 19.076], [0.653, 6.636, 22.397], [5.901, 6.632, 22.394], [3.317, 4.879, 23.502], [0.966, 3.48, 18.538], [4.546, 1.924, 18.184], [10.213, 5.111, 17.997], [5.734, 6.279, 20.277], [5.383, 1.714, 16.595], [4.187, 5.132, 19.984], [4.498, 3.235, 20.423], [4.2, 7.774, 18.384], [2.801, 4.966, 15.842], [9.869, 2.302, 15.802], [3.826, 1.026, 13.776], [9.548, 9.896, 18.235], [2.535, 4.654, 18.713], [0.672, 6.59, 11.693], [6.34, 0.117, 17.042], [9.654, 5.932, 16.257], [4.428, 0.171, 15.426], [9.005, 4.19, 11.559], [7.624, 5.781, 16.651], [5.375, 4.971, 14.781], [0.506, 2.03, 17.095], [10.358, 1.866, 14.133], [1.013, 9.626, 16.166], [8.57, 7.134, 11.495], [3.684, 4.333, 14.385], [4.253, 2.543, 15.188], [0.48, 4.282, 13.281], [10.174, 9.92, 12.894], [8.91, 0.17, 14.025], [1.652, 8.217, 15.311]]}, "structure_after_r2SCAN": {"cell_angstrom": [10.5, 10.5, 29.0], "elements": "Si O O Si O O O O O O O O O O Si O O O O Si O Si O Si O O O Si O O Si O Si Si O O O O O Si O O Si Si Si Si Si O O O O O O Si Si O O O Si Si Si Si O O O O O O Si Si O O O O Hf O O Hf Hf O O Hf O O O O O Hf Hf O O Hf Hf O O Hf O O O O O Hf O O O Hf Hf Hf O O Hf O O O Hf O O O O O O O O Hf O Hf Hf Hf Hf O O O O O O O O Hf Hf Hf Hf O O O Ta Ta O O O Al Ta O O O O Ta O O O O O O O O Ta O O O Ta Al", "tags": "10011111001101001000000010101101100110010001010000011001001111001111100122122122222111111222112121112121222112121222112211221121211122121222111111111111111111111111111111", "positions_angstrom": [[6.111, 5.842, 9.503], [6.033, 1.217, 6.113], [3.886, 8.082, 8.429], [3.747, 6.16, 11.363], [0.626, 2.051, 11.596], [2.046, 0.372, 13.58], [10.286, 0.597, 9.482], [7.254, 4.789, 9.769], [4.447, 2.524, 7.839], [1.002, 2.716, 5.076], [2.483, 2.778, 13.428], [7.179, 2.412, 10.927], [8.086, 0.843, 7.798], [1.324, 7.772, 9.451], [3.244, 1.565, 8.369], [6.092, 9.52, 7.645], [2.645, 5.724, 10.269], [9.304, 9.105, 7.847], [6.905, 5.936, 5.841], [1.547, 9.244, 5.68], [5.449, 5.414, 8.092], [9.769, 4.477, 8.308], [0.288, 3.91, 7.208], [2.596, 6.413, 5.803], [7.251, 3.336, 13.46], [10.462, 9.365, 5.4], [8.18, 9.554, 10.08], [6.982, 0.121, 6.815], [3.396, 5.446, 12.783], [5.131, 5.61, 10.769], [2.14, 1.703, 5.691], [8.209, 9.201, 14.793], [7.57, 8.157, 10.734], [4.805, 9.402, 8.616], [7.857, 9.764, 5.746], [9.082, 3.24, 9.101], [3.916, 7.756, 11.611], [8.753, 5.523, 7.618], [1.642, 5.239, 5.204], [0.829, 2.792, 13.031], [5.622, 3.816, 5.94], [9.032, 7.354, 5.784], [8.516, 5.862, 6.054], [6.69, 2.216, 12.46], [4.952, 2.414, 6.288], [1.067, 0.976, 10.436], [9.152, 8.893, 6.212], [4.192, 6.049, 5.783], [2.104, 0.169, 5.138], [2.278, 7.878, 5.098], [9.487, 4.816, 5.193], [2.414, 1.654, 9.777], [1.575, 10.09, 11.176], [5.515, 5.344, 6.456], [2.284, 7.912, 8.18], [5.071, 9.688, 10.177], [2.138, 6.531, 7.358], [2.01, 1.713, 7.327], [8.966, 10.331, 8.854], [1.254, 9.71, 12.722], [1.135, 6.328, 10.178], [8.126, 3.613, 10.362], [3.814, 0.082, 8.207], [1.738, 9.137, 7.283], [0.14, 5.334, 9.393], [5.079, 2.096, 12.642], [6.704, 7.363, 9.554], [4.433, 10.061, 12.735], [4.965, 8.995, 11.632], [0.465, 4.179, 5.618], [3.65, 2.209, 5.341], [6.492, 8.555, 11.922], [7.114, 10.279, 23.77], [1.866, 3.268, 23.787], [0.948, 0.217, 17.781], [1.866, 10.273, 23.775], [4.31, 6.765, 23.836], [2.78, 8.691, 19.765], [5.739, 3.268, 22.296], [9.554, 3.272, 23.833], [7.114, 3.276, 23.763], [0.494, 10.274, 22.303], [9.555, 6.775, 23.827], [0.693, 6.759, 15.684], [8.26, 7.12, 19.357], [1.58, 8.383, 13.524], [6.405, 8.272, 17.217], [9.632, 5.754, 12.493], [8.998, 5.236, 19.98], [1.866, 6.775, 23.786], [4.31, 3.263, 23.831], [0.496, 3.274, 22.312], [2.852, 6.447, 17.334], [9.183, 3.985, 15.787], [9.879, 5.023, 22.018], [6.605, 6.4, 18.344], [1.902, 8.521, 21.824], [0.052, 6.667, 20.279], [8.699, 0.96, 15.762], [4.662, 5.488, 18.055], [7.151, 8.522, 21.818], [8.002, 9.518, 16.77], [9.877, 8.524, 22.012], [3.22, 7.969, 15.898], [1.905, 5.026, 21.83], [8.409, 8.523, 23.4], [3.158, 1.516, 23.409], [7.194, 4.508, 15.053], [2.942, 10.135, 17.925], [7.152, 5.031, 21.814], [3.516, 1.581, 19.922], [4.309, 10.266, 23.834], [9.211, 7.764, 17.035], [9.555, 10.273, 23.826], [8.405, 1.523, 23.398], [7.149, 1.524, 21.812], [0.901, 9.658, 19.707], [3.006, 6.736, 20.326], [9.878, 1.526, 22.014], [4.622, 1.516, 22.012], [1.469, 7.63, 18.218], [8.743, 5.966, 14.352], [4.628, 5.019, 22.021], [3.158, 8.515, 23.409], [10.326, 3.573, 20.097], [10.09, 8.081, 18.932], [8.406, 5.023, 23.401], [4.509, 9.208, 16.92], [5.74, 10.269, 22.301], [1.759, 1.841, 19.07], [6.612, 3.044, 16.339], [4.061, 10.224, 20.285], [1.902, 1.528, 21.824], [4.626, 8.517, 22.018], [7.398, 0.811, 12.977], [7.116, 6.774, 23.78], [7.432, 4.693, 18.994], [0.496, 6.774, 22.309], [5.745, 6.769, 22.306], [3.161, 5.016, 23.414], [0.843, 3.576, 18.462], [4.419, 2.028, 18.127], [10.081, 5.197, 17.931], [5.598, 6.404, 20.191], [5.292, 1.805, 16.559], [4.04, 5.263, 19.912], [4.362, 3.367, 20.351], [4.078, 7.891, 18.327], [2.713, 5.064, 15.775], [9.766, 2.381, 15.714], [3.785, 1.069, 13.709], [9.433, 10.01, 18.143], [2.396, 4.777, 18.652], [0.685, 6.588, 11.678], [6.252, 0.215, 17.021], [9.519, 6.018, 16.192], [4.387, 0.25, 15.37], [8.992, 4.185, 11.566], [7.509, 5.87, 16.564], [5.279, 5.001, 14.674], [0.408, 2.132, 17.007], [10.305, 1.911, 14.071], [0.889, 9.721, 16.083], [8.57, 7.143, 11.452], [3.57, 4.386, 14.321], [4.176, 2.604, 15.12], [0.476, 4.318, 13.276], [10.134, 9.963, 12.839], [8.856, 0.216, 13.955], [1.538, 8.299, 15.257]]}, "run_times": ["melt and quench of 2 cells with the learned potential PET-MAD, 64 runs (170 atoms): 2,696 to 5,265 s each on 4 vCPUs (AMD EPYC, Intel Xeon).", "r²SCAN relaxation, 128 runs (170 atoms): 122 to 1,030 s each on 16 vCPUs (AMD EPYC, Intel Xeon).", "HSE06 single point, 4 runs (170 atoms): 577 to 1,175 s each on 16 vCPUs (Intel Xeon)."]}